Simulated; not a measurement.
{"formula": "BaZnSn2S6", "space_group": "C2/c", "property": "Bader charges", "method": {"name": "r²SCAN+rVV10, with Bader's analysis of the density", "program": "our DFT code", "known_error": "In our tests on over 100 crystals, our DFT code's and VASP's mean charges of an element differed by 0.01 e in the median, and by about 0.3 e at most, in perchlorates, where our DFT code's match a calculation with all the electrons."}, "notes": ["Sites are numbered by element in the order of the structure's list, and are given only where an element's atoms differ by 0.05 e or more.", "A Bader charge is not an oxidation state: in a salt it's usually smaller, and in an alloy it also counts how the atoms share the space.", "Our own script averages the atoms' charges, and gives any maximum of the density on a bond between two like atoms of a non-metal or metalloid to those atoms.", "The values leave out spin–orbit coupling.", "The remaining notes are on the crystal's structure and ground state.", "The gap in r²SCAN+rVV10 is typically 20 to 30% too narrow, by our tests."], "values": {"mean_charges_e": {"Ba": 1.55, "Zn": 0.96, "Sn": 1.64, "S": -0.96}, "charges_of_unlike_sites_e": {"S1": -0.9, "S2": -0.98, "S3": -1.01}, "mean_basin_volumes_Å3": {"Ba": 27.8, "Zn": 13.3, "Sn": 16.9, "S": 30.3}}, "structure": {"cell": {"a": 14.096, "b": 11.77, "c": 6.894, "beta": 116.11}, "sites": [["Ba", "4e", 0, 0.1933, 0.25], ["Zn", "4e", 0, 0.6435, 0.25], ["Sn", "8f", 0.233, 0.1022, 0.8917], ["S", "8f", 0.0981, 0.419, 0.1022], ["S", "8f", 0.1276, 0.0221, 0.0548], ["S", "8f", 0.1532, 0.2798, 0.7186]], "relaxed_in": "r²SCAN+rVV10", "starting_structure": "a calculated one from the Alexandria database"}, "ground_state": {"method": "r²SCAN+rVV10", "program": "our DFT code", "energy_above_hull_meV_per_atom": 91, "magnetic_order": "none"}, "run_times": {"this_property": ["Our DFT code, r²SCAN+rVV10 single point with Bader charges (20 atoms, 90 k-points): 23 s on 16 vCPUs (AMD EPYC)."]}}